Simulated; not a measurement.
{"formula": "Cs2U3WO12", "space_group": "C2/m", "property": "relaxed structure and formation energy", "method": {"name": "r²SCAN+U (U = 1 eV on uranium and 3 eV on W)", "program": "dft", "known_error": "On oxides and halides of Ce and uranium in our tests, it missed measured formation enthalpies by 0.04 eV per atom on average."}, "notes": ["A learned potential took the relaxation's first steps, and DFT finished it. No distortion of lower symmetry was looked for, except any that an order of spins or orbitals brings, so the crystal may be unstable against one.", "The values with spin–orbit coupling rest on a further run, with no atom moved and the spins started along c. All the others leave it out.", "The hull is built from a list of measured and predicted phases of these elements, in the same method. Most of those were relaxed by a learned potential and then loosely by DFT, which in a few left the potential's cell as it was.", "The energies of the metals with a U, and of O₂, F₂ and Cl₂, each have a shift that is fitted to measured formation enthalpies.", "A label such as U1 counts that element's sites, in the structure's order.", "The formation energy is relative to bcc Cs, uranium's fitted energy, W's fitted energy and O₂'s fitted energy.", "Our list of phases has no other structure of this formula, so none was compared.", "The moments on uranium are the spins alone, without the orbital moment, which opposes the spin and is usually as large or larger. The real moments on uranium, and their order, may be quite different, or they may vanish.", "Uranium has no stable isotope, so this crystal is radioactive.", "Its gap is called direct or indirect in the zone of the magnetic cell, which is twice as large as the crystal's primitive cell and folds its bands.", "The formation energy isn't corrected for spin–orbit coupling.", "In our tests on UO₂, CeO₂ and CeF₃, the gap in r²SCAN+U was about 1 to 3 eV too narrow (against the measured gaps in Chen and Kaltsoyannis, J. Phys. Chem. C 126, 11426, 2022; Lukens et al., Chemical Science, 2023; and Itoh et al., Journal of Luminescence, 2009).", "With spin–orbit coupling a gap in r²SCAN+U is usually too narrow, so it needn't be nearer the real one than the gap without.", "r²SCAN+U can choose the wrong magnetic order, or give one to a crystal that really has none.", "With a U, an order of the d orbitals can distort a crystal far more than it really does."], "caution": "Some of these results are doubtful; see the notes after them.", "values": {"formation_energy_eV_per_atom": -2.977, "energy_above_hull_meV_per_atom": 4, "band_gap_eV": 1.51, "gap_is_direct": true, "least_direct_gap_eV": 1.51, "density_g_per_cm3": 6.74, "volume_Å3_per_atom": 18.55, "magnetic_order": "antiferromagnetic", "kind_of_order_is_decided_in_this_method": true, "net_moment_μB_per_formula_unit": 0.0, "band_gap_with_spin_orbit_eV": 1.2, "dimensions_of_bonding": 3, "is_polar": false, "nearest_neighbours_Å": {"W–O": 1.91, "U–O": 2.05, "Cs–O": 3.34}, "neighbours": {"Cs": "9 O at 3.34 to 3.77 Å [9 more O at 4.00 to 4.06 Å]", "U1": "6 O (4 at 2.05 and 2 at 2.14 Å) [UO₆ octahedron]", "U2": "6 O (2 at 2.12, 2 at 2.14 and 2 at 2.19 Å) [UO₆ octahedron]", "W": "6 O (2 at 1.91 and 4 at 1.92 Å) [WO₆ octahedron]", "O1 and O3": "1 W at 1.91 to 1.92 Å, 1 U at 2.14 Å and 1 Cs at 3.44 to 3.53 Å", "O2": "2 U at 2.12 Å (136° apart) and 2 Cs at 3.34 and 3.77 Å", "O4": "2 U at 2.05 and 2.19 Å (137° apart) and 2 Cs at 3.41 and 3.75 Å"}, "shortest_distances_of_other_pairs_Å": {"U–W": 3.84, "U–U": 3.92}, "lowest_mixture_of_other_formulas": [{"formula": "CsU2O6", "space_group": "P-1", "share_of_atoms": 0.5, "formation_energy_eV_per_atom": -3.194, "structure_is_from": "the Materials Project"}, {"formula": "U2O5", "space_group": "C2/c", "share_of_atoms": 0.194, "formation_energy_eV_per_atom": -3.477, "structure_is_by_analogy": true}, {"formula": "Cs6W11O36", "space_group": "R-3c", "share_of_atoms": 0.184, "formation_energy_eV_per_atom": -2.316}, {"formula": "Cs2WO4", "space_group": "Pnma", "share_of_atoms": 0.121, "formation_energy_eV_per_atom": -2.317, "structure_is_from": "the Materials Project"}], "energy_above_that_mixture_meV_per_atom": 4}, "structure": {"cell": {"a": 13.225, "b": 7.839, "c": 7.744, "beta": 123.69}, "sites": [["Cs", "4i", 0.374, 0, 0.1331], ["U", "2a", 0, 0, 0], ["U", "4f", 0.25, 0.25, 0.5], ["W", "2c", 0, 0, 0.5], ["O", "4i", 0.0547, 0, 0.7864], ["O", "4i", 0.3224, 0, 0.565], ["O", "8j", 0.1167, 0.1743, 0.5602], ["O", "8j", 0.1256, 0.1856, 0.1712]], "relaxed_in": "r²SCAN+U (U = 1 eV on uranium and 3 eV on W)", "before_relaxation": {"source": "a calculated one from the Alexandria database", "space_group": "R-3m", "cell": {"a": 7.908, "c": 18.889}, "sites": [["Cs", "6c", 0, 0, 0.3736], ["U", "9d", 0.5, 0, 0.5], ["W", "3a", 0, 0, 0], ["O", "18h", 0.1172, 0.8828, 0.9414], ["O", "18h", 0.1276, 0.8724, 0.192]]}}, "notes_on_the_results": {"notes": ["The crystal's relaxation began in space group R-3m with 18 atoms in the primitive cell, and didn't keep that symmetry.", "Through its 6 O, each U shares corners with 4 U (U–O–U 136 to 137°) and 2 W. Through its 6 O, W shares corners with 6 U. That count leaves out Cs.", "Occupations of the f and d shells' natural orbitals, out of 1 for each spin, with U = 1 eV on uranium and 3 eV on W: U2, majority 0.99, 0.25, 0.22, 0.19, 0.08 × 2, 0.07 and minority 0.19, 0.17, 0.15, 0.08, 0.07 × 2, 0.00; U1, 0.31, 0.30, 0.23, 0.14, 0.13 × 2, 0.00 in both spins; W, 0.40 × 2, 0.32 × 3 in both spins. These 5f orbitals are found without spin–orbit coupling, which would mix them, so the real states are combinations of them.", "The electrons with a U may settle in several states, and this is the lowest that a search found in this cell. The orbitals with a U have less symmetry than the starting structure, and the atoms were free to follow.", "Its band edges weren't searched for again with spin–orbit coupling, so its gap with that may be too wide."]}, "run_times": {"relaxation_and_ground_state": ["The learned potential PET-OMat, first guess at the structure, which DFT may not use (18 atoms): 8 s on 4 vCPUs (AMD EPYC).", "r²SCAN+U single point, 9 runs (18 atoms): from 28 s (3×3×3 k-mesh, spin-polarised, light settings) to 2.2 min (3×3×3 k-mesh, spin-polarised) on 4 vCPUs, summing to 9.9 min.", "r²SCAN+U single point, 14 runs (spin-polarised): from 16 s (36 atoms, 15 k-points, light settings) to 3.1 min (36 atoms, 64 k-points) on 16 vCPUs, summing to 12 min.", "r²SCAN+U search for the lowest filling of the orbitals, 3 runs (spin-polarised, light settings): from 79 s (36 atoms, 4 k-points) to 7.3 min (18 atoms, 2×2×2 k-mesh) on 4 vCPUs (Intel Xeon), summing to 14 min.", "r²SCAN+U relaxation, 2 runs (18 atoms, spin-polarised): 3.1 min (4×4×4 k-mesh, 10 steps) and 8.3 min (60 k-points, 16 steps) on 16 vCPUs (Intel Xeon).", "r²SCAN+U single point with band energies, 3 runs (36 atoms, spin-polarised): from 66 s (15 k-points, bands at 10 k-points) to 2.5 min (64 k-points, bands at 60 k-points) on 16 vCPUs (Intel Xeon), summing to 5.5 min.", "r²SCAN+U+SOC single point with band energies (36 atoms, 15 k-points, bands at 10 k-points): 14 min on 16 vCPUs (Intel Xeon).", "Together these used 13 vCPU-hours."]}}